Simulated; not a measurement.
{"formula": "TlU(AsO4)2", "space_group": "P-3m1", "property": "magnetic ground state among collinear orders", "method": {"name": "r²SCAN+U (U = 1 eV on uranium)", "program": "dft", "known_error": "On oxides and halides of Ce and uranium we have tested it on only two measured magnets, which are too few to give its error."}, "notes": ["The moments are spins alone, and a site's is that within a sphere whose radius is about 0.4 of its atom's shortest bond.", "The values with spin–orbit coupling rest on a further run, with no atom moved and the spins started along c. All the others leave it out. A small change in an actinide's spin doesn't show that the coupling matters little.", "The moments on uranium are the spins alone, without the orbital moment, which opposes the spin and is usually as large or larger. The real moments on uranium, and their order, may be quite different, or they may vanish.", "In our tests on UO₂, CeO₂ and CeF₃, the gap in r²SCAN+U was about 1 to 3 eV too narrow (against the measured gaps in Chen and Kaltsoyannis, J. Phys. Chem. C 126, 11426, 2022; Lukens et al., Chemical Science, 2023; and Itoh et al., Journal of Luminescence, 2009).", "With spin–orbit coupling a gap in r²SCAN+U is usually too narrow, so it needn't be nearer the real one than the gap without."], "caution": "Some of these results are doubtful; see the notes after them.", "values": {"magnetic_order": "ferromagnetic", "kind_of_order_is_decided_in_this_method": false, "net_moment_μB_per_formula_unit": 1.0, "magnetisation_T": 0.053, "site_moments_μB": {"U": 0.89}, "with_spin_orbit": {"sizes_of_spin_moments_μB": {"U": 0.82}, "net_spin_moment_μB_per_formula_unit": 0.93}, "without_it_on_the_same_k_points": {"sizes_of_spin_moments_μB": {"U": 0.89}, "net_spin_moment_μB_per_formula_unit": 1.0}, "list_of_orders": [{"order": "spins opposed in 2/3 of the U–U pairs at 5.66 Å and all at 7.91 Å", "energy_meV_per_magnetic_atom": -0.3}, {"order": "spins opposed in 2/3 of the U–U pairs at 5.66 Å and none at 7.91 Å", "energy_meV_per_magnetic_atom": -0.3}, {"order": "parallel spins", "energy_meV_per_magnetic_atom": 0}, {"order": "spins opposed in none of the U–U pairs at 5.66 Å and all at 7.91 Å", "energy_meV_per_magnetic_atom": 0.0}]}, "structure": {"cell": {"a": 5.658, "c": 7.915}, "sites": [["Tl", "1a", 0, 0, 0], ["U", "1b", 0, 0, 0.5], ["As", "2d", "1/3", "2/3", 0.2499], ["O", "2d", "1/3", "2/3", 0.0445], ["O", "6i", 0.174, 0.826, 0.3381]], "relaxed_in": "r²SCAN+U (U = 1 eV on uranium)", "starting_structure": "a calculated one from the Alexandria database"}, "ground_state": {"method": "r²SCAN+U", "program": "dft", "energy_above_hull_meV_per_atom": 37}, "notes_on_the_results": {"notes": ["By their coarse meshes of k-points, the list's energies can be several meV off.", "The lowest orders that were compared lie within 1 meV per magnetic atom of each other, so in this method the crystal would order only below about 10 K, if at all, unless other pairs of spins couple more strongly.", "The magnetic order is undecided, since the lowest states are too close to rank with confidence. One of them has opposed spins and no net moment, and the values are for another.", "No state is clearly lower than this one, of those found from five collinear starts. The list's distances and energies, per U, are from rougher runs with fewer k-points, on the structure relaxed from parallel spins. With the full k-points, and relaxed only where that promised a gain, the best other state lies 0.3 meV per U lower. That is so slight that parallel spins are shown by convention. The gap depends on the order: in r²SCAN+U and on the same k-points, another state, with opposed spins and no net moment, has a gap that is 0.11 eV wider. The list leaves out the state without moments, which lies at +902.", "The electrons with a U may settle in several states, and this is the lowest that a search found in this cell."]}}